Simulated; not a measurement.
{"formula": "K3Na2SnP3", "space_group": "Cmce", "property": "point defect", "of": {"defect": "Sb on Sn's site"}, "method": {"name": "HSE06 supercell at one k-point, with the atoms held where r²SCAN+rVV10 left them after a search in PBEsol, and corrected for its size", "program": "VASP 6.6.1, with our DFT code for the band gap and the permittivities, and pydefect 0.10.1 for the correction"}, "notes": ["Charges from +1 to −1 were calculated, in a supercell of 72 atoms whose images lie 10.5 Å apart. There, at one mean-value k-point, away from Γ, VASP relaxed eleven defect structures with PBEsol, and then, with r²SCAN+rVV10, the best at each charge that the defect held. A relaxation stops, often at its first step in the second functional, once it is predicted to gain under 4 meV more in the first or 8 meV in the second, and that gain is counted. One that runs out of steps may have up to 50 meV left. The size correction (after Kumagai and Oba) uses a static permittivity of 8.6 to 13.2 by axis.", "Only the nearest neighbours are listed, so longer bonds may be left out.", "The remaining notes are on the crystal's structure and ground state.", "The gap in r²SCAN+rVV10 is typically 20 to 30% too narrow, by our tests."], "caution": "Some of these results are doubtful; see the notes after them.", "values": {"host_band_gap_eV": 1.82, "stable_charges": null, "transition_levels": [{"charges": "+1/-1", "above_valence_band_eV": null, "below_conduction_band_eV": null}]}, "structure": {"cell": {"a": 19.827, "b": 6.617, "c": 14.904}, "sites": [["K", "8f", 0, 0.2359, 0.1802], ["K", "16g", 0.1673, 0.228, 0.8239], ["Na", "8d", 0.0808, 0, 0], ["Na", "8d", 0.2446, 0, 0], ["Sn", "8d", 0.4114, 0, 0], ["P", "8f", 0, 0.2043, 0.407], ["P", "16g", 0.1583, 0.2205, 0.604]], "relaxed_in": "r²SCAN+rVV10", "starting_structure": "a calculated one from the Materials Project"}, "ground_state": {"method": "r²SCAN+rVV10", "program": "our DFT code", "energy_above_hull_meV_per_atom": 0, "magnetic_order": "none"}, "notes_on_the_results": {"notes": ["VASP then ran HSE06 on two of the defect's structures and on the perfect cell, with the atoms held. Those are the states that were stable in r²SCAN or might become so, and the hybrid hasn't tested any other charge. The valence-band top is the perfect cell's highest level, moved by r²SCAN's step from its k-point to the true top, and the gap of 1.8 eV is HSE06's by our DFT code. These values leave out spin–orbit coupling, which hardly changes the ground state's gap.", "As the Fermi level rises through the gap, the defect's charge seems to go from +1 to −1. (+1/−1) isn't settled: at a charge of 0, the search for a trapped electron found only one that has at most a quarter of its orbital on any one atom, and whose depth this method can't give. Such a carrier can still be a small polaron that one atom shares with its neighbours. By r²SCAN or r²SCAN+rVV10, with the self-interaction taken out, most that we examined had over two thirds of their orbital on seven atoms. Whatever that state's energy, the charges +1 and −1 cross 1.53 eV above the valence-band top and 0.29 eV below the conduction-band bottom, so the donor level is at least that deep. The charge of −1 may not be stable at all, since the state at a charge of 0 may lie lower.", "Counting from the valence-band top, the study from r²SCAN+rVV10's energies, in the same gap, has (+1/−1) unsettled at 1.39 eV. Not all of that study's levels are settled.", "At a charge of +1, it has 4 P at 2.48 to 2.55 Å, where Sn had 4 P at 2.54 to 2.61 Å. At a charge of −1, it has 4 P at 2.65 to 2.95 Å, where Sn had 4 P at 2.54 to 2.61 Å."], "on_the_method": {"known_error": "Twenty donors' levels were 0.13 eV from measured ones on average, but the eight deeper than 0.1 eV were 0.3 off and the worst 1.2."}}, "run_times": {"this_property": ["Our DFT code, r²SCAN single point (36 atoms, 12 k-points): 25 s on 4 vCPUs (AMD EPYC).", "Our DFT code, r²SCAN single point (36 atoms, 48 k-points): 17 s on 16 vCPUs (AMD EPYC).", "Our DFT code, r²SCAN single point with band energies, 3 runs (36 atoms): from 10 s (24 k-points, bands at 4 k-points) to 27 s (12 k-points, bands at 59 k-points) on 16 vCPUs (AMD EPYC), summing to 57 s.", "Our DFT code, HSE06 single point with band energies (36 atoms, 6 k-points, bands at 2 k-points): 2.8 min on 32 vCPUs (Intel Xeon).", "Our DFT code, r²SCAN DFPT Γ-point phonons, permittivity and Born charges with their ground state (36 atoms, 16 k-points, further k-points of its own for the field's response): 3.0 min on 16 vCPUs (AMD EPYC).", "pydefect, finite-size charge corrections, 17 runs: 2 to 3 s each on 4 vCPUs (AMD EPYC), summing to 36 s.", "Its runs, timed or not, include those on the perfect crystal, and the semilocal search for the defect's structures."]}}